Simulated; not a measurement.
{"formula": "C2H7MnO8P", "space_group": "P2_1/c", "property": "effective masses", "method": {"name": "r²SCAN+U+rVV10 without spin–orbit coupling or phonons, as the bare bands' conductivity masses, averaged over each edge's carriers at 300 K", "program": "The DFT code and BoltzTraP2 26.3.1"}, "notes": ["A carrier's mass is the harmonic mean over directions.", "The distance to the next band is the least at one k-point, among the states within 0.1 eV of the edge.", "The moments are held in their order, which a real crystal may have lost at 300 K. Another order, even of nearly the same energy, can halve or double a heavy mass.", "Values are capped at 50 mₑ. A heavier mass is only rough, and the interpolation's noise can make it far too light.", "These masses can depend strongly on the U, and with the same U two codes differed by a quarter in one of our tests. Real carriers in such a crystal may hop as small polarons, which are left out.", "Coordinates of k are in the reciprocal axes of the conventional cell.", "The remaining notes are on the crystal's structure and ground state.", "In our tests on oxides, the gap in r²SCAN with a U missed measured ones by 0.5 eV on average, and was about as often too wide as too narrow.", "r²SCAN+U+rVV10 can choose the wrong magnetic order, or give one to a crystal that really has none."], "caution": "Some of these results are doubtful; see the notes after them.", "values": {"electron_mass_mₑ": 13, "electron_masses_by_direction_mₑ": {"at 21° from [101]": 6.8, "along b": 24, "at 3° from [10−1]": 25}, "electron_mass_within_layers_mₑ": 11, "electron_density_of_states_mass_mₑ": 8.8, "effective_density_of_conduction_states_at_300_K_per_cm3": 6.6e+20, "conduction_bottom_at": "zone-boundary point k = (0.5, 0.5, −0.5)", "distance_to_the_next_conduction_band_of_its_spin_eV": 0.01, "hole_mass_mₑ": 21, "hole_masses_by_direction_mₑ": {"along [101]": 7.7, "at 19° from [10−1]": "over 50", "along b": "over 50"}, "hole_mass_within_layers_mₑ": 14, "hole_density_of_states_mass_mₑ": 13, "effective_density_of_valence_states_at_300_K_per_cm3": 1.2e+21, "valence_top_at": "Γ", "distance_to_the_next_valence_band_of_its_spin_eV": 0.01}, "structure": {"cell": {"a": 5.742, "b": 15.526, "c": 7.801, "beta": 108.91}, "sites": [["Mn", "4e", 0.237, 0.1347, 0.4855], ["H", "4e", 0.0256, 0.7256, 0.7605], ["H", "4e", 0.0472, 0.5714, 0.8225], ["H", "4e", 0.2199, 0.6301, 0.9748], ["H", "4e", 0.2195, 0.6936, 0.5007], ["H", "4e", 0.2742, 0.0708, 0.9955], ["H", "4e", 0.4596, 0.5213, 0.1512], ["H", "4e", 0.445, 0.5531, 0.7108], ["C", "4e", 0.1394, 0.5731, 0.3596], ["C", "4e", 0.2086, 0.6677, 0.3677], ["P", "4e", 0.4876, 0.1792, 0.1641], ["O", "4e", 0.0201, 0.0446, 0.2811], ["O", "4e", 0.0342, 0.7138, 0.2242], ["O", "4e", 0.0567, 0.6282, 0.8808], ["O", "4e", 0.258, 0.5284, 0.4933], ["O", "4e", 0.2869, 0.1363, 0.0005], ["O", "4e", 0.4351, 0.2264, 0.666], ["O", "4e", 0.4576, 0.0415, 0.6626], ["O", "4e", 0.4889, 0.6327, 0.1585]], "relaxed_in": "r²SCAN+U+rVV10 (U = 1.7 eV on Mn)", "starting_structure": "a measured one from the Crystallography Open Database"}, "ground_state": {"method": "r²SCAN+U+rVV10", "program": "dft", "energy_above_hull_meV_per_atom": 94, "magnetic_order": "antiferromagnetic", "kind_of_order_is_decided_in_this_method": false}, "notes_on_the_results": {"notes": ["Holes, whose edge lies at Γ: 7.66 mₑ along [101], 74 at 19° from [10−1] and 1400 along b, with a harmonic mean of 20.7. Within the layers the mass runs from 7.66 mₑ along [101] to 74 at 19° from [10−1], with a harmonic mean of 13.9, or 13.3 with the heavier counted as 50. Their density-of-states mass, with all bands and valleys, is 13.0 mₑ. At the edge's own wavevector, the next band of its spin lies 0.02 eV lower. Among the states within 0.1 eV of the edge, that vertical distance falls to about 0.01 eV.", "The remaining notes are on the crystal's structure and ground state.", "The magnetic order is undecided, since the lowest states are too close to rank with confidence."], "on_the_method": {"known_error": "We have no test on magnets or on bands as narrow as its electrons' and holes', whose masses depend strongly on the functional and the U, and whose real carriers often hop as small polarons."}}, "run_times": {"this_property": ["r²SCAN+U+rVV10 single point with band energies, 6 runs (76 atoms, 60 k-points, spin-polarised): from 46 s (bands at 1 k-point) to 5.8 min (bands at 320 k-points) on 16 vCPUs (AMD EPYC), summing to 19 min.", "BoltzTraP2, band interpolation and Boltzmann transport (76 atoms, 18 bands, 310 irreducible k-points): 5 s on 4 vCPUs (Intel Xeon).", "Together these used 5.0 vCPU-hours."]}}